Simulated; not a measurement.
{"formula": "Mn5Si2.25Ge0.75", "space_group": "P6_3/mcm", "property": "random alloy", "of": {"alloy": "Mn5(Si1-xGex)3", "x": 0.25}, "method": {"name": "r²SCAN on a special quasirandom cell of 64 atoms, at 0 K and without the entropy of mixing", "program": "The DFT code, and icet 4.0 for the arrangement", "known_error": "We have no test on such alloys, and in our tests on eight alloys of two metals, the mixing energy missed the measured or fitted one by 17 meV per atom on average, and by 48 in Cu–Au."}, "notes": ["In our tests on metals, r²SCAN made strong magnets' moments 14% too large on average, and gave moments to many that have no magnetic order, which can also shift a mixing energy.", "The distances are means over each shared site's 11 nearest atoms."], "structure": {"cell": {"a": 7.014, "c": 4.867}, "sites": [["Mn", "4d", "1/3", "2/3", 0], ["Mn", "6g", 0.2429, 0, 0.25], [{"Si": 0.75, "Ge": 0.25}, "6g", 0.6013, 0, 0.25]], "relaxed_in": "r²SCAN", "starting_structure": "one between the relaxed Mn5Si3 and Mn5Ge3, both begun in the structure of Mn5Si3, which is a measured one from the Crystallography Open Database"}, "values": {"mixing_energy_meV_per_atom": 4.7, "interaction_parameter_eV_per_shared_site": 0.066, "formation_energy_eV_per_atom": -0.327, "net_spin_moment_μB_per_atom": 1.78, "mean_sizes_of_spin_moments_in_atomic_spheres_μB": {"Mn": 2.94, "Ge": 0.16, "Si": 0.17}, "density_g_per_cm3": 6.28, "volume_Å3_per_atom": 12.96, "volume_above_vegards_law_percent": -0.1, "mean_nearest_neighbour_distances_Å": {"Mn–Si": 2.5, "Mn–Ge": 2.54, "Si–Si": 2.8, "Si–Ge": 2.84, "Ge–Ge": 2.88}}, "ground_state": {"method": "r²SCAN", "program": "dft", "energy_above_hull_meV_per_atom": 5}, "notes_on_the_results": {"notes": ["The mixing energy takes the end members on the cell's own k-points, and would be 4.8 meV per atom with them on their usual meshes. In our tests on small cells of metals, the k-points left errors of up to 4 meV per atom in the mixing energy.", "The cell's spins were started in the ferromagnetic order that was found for Mn5Si3, but any on Ge as they lie in Mn5Ge3. No other start was tried, so a lower state may exist, and a real alloy's spins may be disordered. The mixing energy is taken from each end member's own lowest state, which for Mn5Ge3 is ferromagnetic.", "The structure is the supercell's average, in Mn5Si3's symmetry, and the atoms lie up to 0.10 Å from its sites. A learned potential took the relaxation's first steps, and DFT finished it.", "The formation energy is relative to antiferromagnetic δ-Mn (lower in r²SCAN than its usual form), diamond Ge and diamond Si."]}, "run_times": {"this_property": ["r²SCAN single point, 3 runs (16 atoms, spin-polarised): from 8 s (80 k-points) to 36 s (288 k-points, light settings) on 4 vCPUs, summing to 55 s.", "r²SCAN single point, 14 runs (spin-polarised): from 6 s (16 atoms, 288 k-points, light settings) to 46 s (32 atoms, 245 k-points) on 16 vCPUs (AMD EPYC), summing to 3.3 min.", "r²SCAN relaxation, 3 runs (spin-polarised): from 11 s (16 atoms, 288 k-points, 6 steps) to 48 s (32 atoms, 96 k-points, 7 steps) on 16 vCPUs (AMD EPYC), summing to 74 s.", "r²SCAN single point, 2 runs (16 atoms, 288 k-points, spin-polarised, light settings): 46 s to 2.4 min each on 16 vCPUs (AMD EPYC).", "r²SCAN single point with band energies (16 atoms, 490 k-points, bands at 120 k-points, spin-polarised): 14 s on 16 vCPUs (AMD EPYC).", "The learned potential PET-OMat, first guess at the structure, which DFT may not use (16 atoms): 10 s on 4 vCPUs (AMD EPYC).", "r²SCAN single point (16 atoms, 80 k-points, spin-polarised): 23 s on 4 vCPUs (Intel Xeon).", "r²SCAN single point, 16 runs (spin-polarised): from 8 s (16 atoms, 288 k-points, light settings) to 5.3 min (64 atoms, 120 k-points) on 16 vCPUs, summing to 16 min.", "r²SCAN relaxation, 5 runs (spin-polarised): from 29 s (16 atoms, 216 k-points, 6 steps) to 9.3 min (64 atoms, 54 k-points, 5 steps) on 16 vCPUs (Intel Xeon), summing to 14 min.", "r²SCAN single point with band energies (16 atoms, 480 k-points, bands at 104 k-points, spin-polarised): 25 s on 16 vCPUs (AMD EPYC).", "The learned potential PET-OMat, relaxations of the shaken end members, with the choice of their supercell (64 atoms): 36 s on 4 vCPUs (AMD EPYC).", "icet and the learned potential PET-OMat, search for a special quasirandom structure, and its relaxation to start DFT from (64 atoms): 42 s on 4 vCPUs (AMD EPYC).", "Together these used 10 vCPU-hours.", "Its runs, timed or not, include those on its pure end members."]}}